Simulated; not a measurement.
{"formula": "PbI2", "space_group": "P6_3mc", "property": "spin–orbit splittings at the band edges", "method": {"name": "r²SCAN with spin–orbit coupling", "program": "dft", "known_error": "In our tests on 11 semiconductors with no atom heavier than tellurium, r²SCAN's split-off energies were typically 5% under the measured ones (in Carrier and Wei, arXiv:cond-mat/0403409), while its gaps are usually too narrow, and its spin splittings have had only one test against measurement (Sakano et al., arXiv:1205.3005)."}, "notes": ["The bands, and so the gap, were made self-consistent with spin–orbit coupling, with no atom moved.", "The ground state's gap with the coupling is from another run, whose band edges were sought in another way.", "The remaining notes are on the crystal's structure and ground state.", "Without spin–orbit coupling, the gap in r²SCAN+rVV10 of a halide of Tl or Pb is typically about 10% too narrow.", "With spin–orbit coupling a gap in r²SCAN+rVV10 is usually too narrow, so it needn't be nearer the real one than the gap without."], "values": {"r²SCAN_gap_without_the_coupling_eV": 2.64, "r²SCAN_gap_with_the_coupling_eV": 1.76, "valence_top_at": "Γ", "conduction_bottom_at": "Γ", "valence_spin_splitting_meV": 0, "valence_spin_splitting_coefficient_α_eV_Å": 0.07, "conduction_spin_splitting_meV": 0, "conduction_spin_splitting_coefficient_α_eV_Å": 0.08}, "measured": ["The measured band gap is 2.54 eV, at 1.5 K, taken here to be of the form with space group P6_3mc (quoted by Landolt–Börnstein).", "A measured gap includes the effects of vibrations and of spin–orbit coupling, which usually narrow it, and an optical one is lower again by the exciton's binding. Where the gap is indirect, a value that isn't said to be direct or indirect may be the lowest direct gap.", "Measured on PbI2 (P63mc): band gap 2.49 eV (nanostructure, 27 nm, 4 K, band-edge exciton photoluminescence peak wavelength).", "Measured on PbI2 (P63mc): optical gap 2.55 eV (nanostructure, 4 nm, 4 K, exciton photoluminescence peak wavelength)."], "structure": {"cell": {"a": 4.559, "c": 14.138}, "sites": [["Pb", "2b", "1/3", "2/3", 0], ["I", "2a", 0, 0, 0.1331], ["I", "2b", "1/3", "2/3", 0.3669]], "relaxed_in": "r²SCAN+rVV10", "starting_structure": "a measured one from the Crystallography Open Database"}, "ground_state": {"method": "r²SCAN+rVV10", "program": "dft", "energy_above_hull_meV_per_atom": 0, "magnetic_order": "none"}, "notes_on_the_results": {"notes": ["Without the coupling, neither edge is a threefold level that lies clear of the other bands, so no split-off energy is given.", "Spins at the valence edge: the band's two branches lie within 1 meV of each other. Near Γ they part by 2αk, with a linear coefficient α of 0.07 eV Å across [0 0 1] and next to nothing along it. The spins circle round the point at right angles to k, in Rashba's pattern. Their component along any one axis makes up at most 50% of their squared length, with each direction of k weighted by its splitting squared. Rashba's pattern makes up 100% of the spins' squared length, with the same weights.", "Spins at the conduction edge: the band's two branches lie within 1 meV of each other. Near Γ they part by 2αk, with a linear coefficient α of 0.08 eV Å across [0 0 1] and next to nothing along it. The spins circle round the point at right angles to k, in Rashba's pattern. Their component along any one axis makes up at most 50% of their squared length, with each direction of k weighted by its splitting squared. Rashba's pattern makes up 100% of the spins' squared length, with the same weights."]}, "run_times": {"this_property": ["r²SCAN single point, 2 runs (6 atoms): 7 s (50 k-points) and 11 s (192 k-points) on 4 vCPUs (AMD EPYC).", "r²SCAN single point with band energies, 2 runs (6 atoms, 50 k-points): 7 s (bands at 3 k-points) and 16 s (bands at 44 k-points) on 4 vCPUs (AMD EPYC).", "r²SCAN+SOC single point with band energies (6 atoms, 50 k-points, with a search for the band edges over many further k-points): 18 s on 16 vCPUs (AMD EPYC).", "Together these used 7.5 vCPU-minutes."]}}